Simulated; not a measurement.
{"formula": "KGeO(PO4)", "space_group": "Pna2_1", "property": "point defect", "of": {"defect": "Sb on Ge's site", "site": ["Ge", "4a", 0.1294, 0.498, 0.5641]}, "method": {"name": "DD-RSH-CAM supercell at one k-point, with the atoms held where r²SCAN left them after a search in PBEsol, and corrected for its size", "program": "Our DFT code for the hybrid's energies, with VASP 6.6.1 for the search and the defect's orbitals, our DFT code for the band gap and the permittivities, and pydefect 0.10.1 for the correction", "known_error": "Seventeen donors' levels were 0.19 eV from measured ones on average, but the six deeper than 0.1 eV were 0.4 off and the worst 1.7. Those checks against measurement, and any on this hybrid's levels in the notes, took its energies from VASP, and weren't repeated with our DFT code's, which are used here."}, "notes": ["Only the nearest neighbours are listed, so longer bonds may be left out.", "In our tests on nine oxides of Zn, Cd or main-group metals, DD-RSH-CAM's gap was always wider than the measured one, by 0.7 eV on average. So this gap may be too wide, and levels may lie nearer one edge or both than is given.", "The remaining notes are on the crystal's structure and ground state.", "The gap in r²SCAN is typically 20 to 30% too narrow, by our tests."], "caution": "Some of these results are doubtful; see the notes after them.", "structure": {"cell": {"a": 12.619, "b": 6.305, "c": 10.069}, "sites": [["K", "4a", 0.1087, 0.1889, 0], ["K", "4a", 0.1192, 0.779, 0.253], ["Ge", "4a", 0.1294, 0.498, 0.5641], ["Ge", "4a", 0.2489, 0.754, 0.8131], ["P", "4a", 0.0024, 0.6668, 0.8144], ["P", "4a", 0.1799, 0.0037, 0.5623], ["O", "4a", 0.0141, 0.4831, 0.4336], ["O", "4a", 0.0172, 0.5262, 0.6899], ["O", "4a", 0.0986, 0.812, 0.837], ["O", "4a", 0.0957, 0.1933, 0.2912], ["O", "4a", 0.1098, 0.1961, 0.5934], ["O", "4a", 0.109, 0.8115, 0.5323], ["O", "4a", 0.2235, 0.4668, 0.4302], ["O", "4a", 0.2298, 0.5465, 0.6881], ["O", "4a", 0.243, 0.46, 0.1773], ["O", "4a", 0.2456, 0.5413, 0.9432]], "relaxed_in": "r²SCAN", "starting_structure": "a measured one from the Crystallography Open Database"}, "values": {"host_band_gap_eV": 8.26, "stable_charges": [1, -1], "transition_levels": [{"charges": "+1/-1", "above_valence_band_eV": 5.85, "below_conduction_band_eV": 2.4}]}, "ground_state": {"method": "r²SCAN", "program": "our DFT code", "energy_above_hull_meV_per_atom": 0, "magnetic_order": "none"}, "notes_on_the_results": {"notes": ["Charges from +1 to −1 were calculated, in a supercell of 128 atoms whose images lie 11.9 Å apart. There, at one mean-value k-point, away from Γ, VASP relaxed 13 defect structures with PBEsol, and then, with r²SCAN, the best at each charge that the defect held. A relaxation stops, often at its first step in the second functional, once it is predicted to gain under 4 meV more in the first or 8 meV in the second, and that gain is counted. One that runs out of steps may have up to 50 meV left. The size correction (after Kumagai and Oba) uses a static permittivity of 7.8 to 8.9 by axis. Of two sites it is on the one that is lowest at a charge of +1, by 0.12 eV in PBEsol. Its other charges were started only there, and on another site its levels may differ.", "VASP then ran DD-RSH-CAM on three of the defect's structures and on the perfect cell, with the atoms held. Those are the states that were stable in r²SCAN or might become so, and the hybrid hasn't tested any other charge. The valence-band top is the perfect cell's highest level, moved by r²SCAN's step from its k-point to the true top, and the gap of 8.3 eV is DD-RSH-CAM's by our DFT code. DD-RSH-CAM's share of exact exchange falls from 100% at short range to 36% at long range, which is the inverse of the crystal's electronic permittivity, and is half way between at 0.3 Å. Our DFT code then ran each of VASP's DD-RSH-CAM supercells again, with its own PAW files, starting from VASP's spins, and sought no other spin. The hybrid's energies and forces, the potentials for its size corrections and the perfect cell's levels are all our DFT code's. VASP's runs give only the shapes and heights of the defect's orbitals, which decide whether a state counts, and the atoms' shares of the spin.", "As the Fermi level rises through the gap, the defect's charge goes from +1 to −1. (+1/−1) lies 5.85 eV above the valence-band top and 2.40 eV below the conduction-band bottom. It takes more than one electron at once (negative U), and there the charge 0 lies 0.39 eV higher.", "Counting from the valence-band top, the study from r²SCAN's energies, in HSE06's gap of 5.6 eV, has (+1/−1) at 3.94 eV. That puts (+1/−1) 1.70 eV below HSE06's conduction-band bottom. That study's figures are by VASP.", "At a charge of +1, it has 6 O at 1.90 to 2.05 Å, where Ge had 6 O at 1.80 to 2.02 Å. At a charge of −1, it has 5 O at 2.01 to 2.36 Å, where Ge had 6 O at 1.80 to 2.02 Å (of which 1 O is now 2.52 Å away), and lies 0.3 Å off the site, and 2 O atoms have moved 1.1 to 1.3 Å away from the defect's site.", "At a charge of −1, DD-RSH-CAM leaves a force of 1.0 eV/Å, net of any in the perfect cell, on an atom, so that state might gain up to some tenths of an eV by relaxing."]}, "run_times": {"this_property": ["Our DFT code, r²SCAN DFPT permittivity and Born charges with their ground state (64 atoms, 12 k-points, further k-points of its own for the field's response): 83 s on 16 vCPUs (Intel Xeon).", "Our DFT code, RPA@r²SCAN dielectric matrix at one q-point with its ground state (64 atoms, 2 k-points, 3,342 empty bands, 100 eV screening cutoff): 8.4 min on 16 vCPUs (Intel Xeon).", "Our DFT code, DD-RSH-CAM single point (64 atoms, 12 k-points): 8.7 min on 32 vCPUs (Intel Xeon).", "Our DFT code, r²SCAN single point (64 atoms, 12 k-points): 59 s on 4 vCPUs (Intel Xeon).", "Our DFT code, HSE06 single point (64 atoms, 12 k-points): 2.4 min on 32 vCPUs (AMD EPYC).", "Our DFT code, r²SCAN single point with band energies (64 atoms, 45 k-points, bands at 4 k-points): 45 s on 16 vCPUs (Intel Xeon).", "Our DFT code, r²SCAN DFPT Γ-point phonons, permittivity and Born charges with their ground state (64 atoms, 12 k-points, further k-points of its own for the field's response): 5.9 min on 16 vCPUs (Intel Xeon).", "pydefect, finite-size charge corrections, 16 runs: 2 to 3 s each on 4 vCPUs, summing to 38 s.", "Our DFT code, DD-RSH-CAM single point of a supercell, 4 runs (128 atoms, 1 k-point): from 6.4 min to 55 min (spin-polarised) on 4 vCPUs (Intel Xeon), summing to 98 min.", "Its runs, timed or not, include those on the perfect crystal, and the semilocal search for the defect's structures."]}}